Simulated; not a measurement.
{"formula": "C6H6N2O5", "space_group": "P-1", "property": "electric field gradients and quadrupole couplings", "method": {"name": "r²SCAN+rVV10", "program": "dft", "known_error": "In our tests on 74 crystals, 83 quadrupole couplings of various elements lay typically 10% from the measured ones, and within 25% four times in five, though small ones can be far off."}, "notes": ["The gradients are for atoms at rest. Vzz is the tensor's principal value of largest size. A coupling is the size of eQVzz/h, for the isotope's tabulated quadrupole moment Q (Stone, IAEA, INDC(NDS)-0833, 2021). A site's number counts its element's sites in the structure's order.", "Our tests had no ²H, and no ¹⁴N in a molecule. Where water or a CH₃, NH₃ or NH₄ group turns, a measured coupling is an average, and can be far smaller.", "The remaining notes are on the crystal's structure and ground state.", "In a crystal of molecules, the gap in r²SCAN+rVV10 was typically 35 to 45% narrower than by G₀W₀ in our tests."], "values": {"sites": {"C1": {"Vzz_1e21_V_per_m2": 2.82, "asymmetry": 0.51}, "C2": {"Vzz_1e21_V_per_m2": 4.2, "asymmetry": 0.15}, "C3": {"Vzz_1e21_V_per_m2": 2.46, "asymmetry": 0.47}, "C4": {"Vzz_1e21_V_per_m2": 3.51, "asymmetry": 0.6}, "C5": {"Vzz_1e21_V_per_m2": 4.26, "asymmetry": 0.15}, "C6": {"Vzz_1e21_V_per_m2": 3.68, "asymmetry": 0.71}, "H1": {"Vzz_1e21_V_per_m2": 2.73, "asymmetry": 0.02, "isotope": "2H", "quadrupole_coupling_size_MHz": 0.188, "highest_NQR_line_MHz": 0.142}, "H2": {"Vzz_1e21_V_per_m2": 3.0, "asymmetry": 0.15, "isotope": "2H", "quadrupole_coupling_size_MHz": 0.207, "highest_NQR_line_MHz": 0.163}, "H3": {"Vzz_1e21_V_per_m2": 2.74, "asymmetry": 0.03, "isotope": "2H", "quadrupole_coupling_size_MHz": 0.189, "highest_NQR_line_MHz": 0.143}, "H4": {"Vzz_1e21_V_per_m2": 3.58, "asymmetry": 0.12, "isotope": "2H", "quadrupole_coupling_size_MHz": 0.248, "highest_NQR_line_MHz": 0.193}, "H5": {"Vzz_1e21_V_per_m2": 2.29, "asymmetry": 0.17, "isotope": "2H", "quadrupole_coupling_size_MHz": 0.159, "highest_NQR_line_MHz": 0.126}, "H6": {"Vzz_1e21_V_per_m2": 1.58, "asymmetry": 0.21, "isotope": "2H", "quadrupole_coupling_size_MHz": 0.109, "highest_NQR_line_MHz": 0.088}, "O1": {"Vzz_1e21_V_per_m2": -14.1, "asymmetry": 0.19, "isotope": "17O", "quadrupole_coupling_size_MHz": 8.75, "highest_NQR_line_MHz": 2.61}, "O2": {"Vzz_1e21_V_per_m2": 12.5, "asymmetry": 0.1, "isotope": "17O", "quadrupole_coupling_size_MHz": 7.73, "highest_NQR_line_MHz": 2.31}, "O3": {"Vzz_1e21_V_per_m2": 11.9, "asymmetry": 0.14, "isotope": "17O", "quadrupole_coupling_size_MHz": 7.38, "highest_NQR_line_MHz": 2.2}, "O4": {"Vzz_1e21_V_per_m2": -13.8, "asymmetry": 0.67, "isotope": "17O", "quadrupole_coupling_size_MHz": 8.56, "highest_NQR_line_MHz": 2.39}, "O5": {"Vzz_1e21_V_per_m2": -13.0, "asymmetry": 0.36, "isotope": "17O", "quadrupole_coupling_size_MHz": 8.04, "highest_NQR_line_MHz": 2.35}, "N1": {"Vzz_1e21_V_per_m2": -11.8, "asymmetry": 0.1, "Vzz_axis": "at 69° to its shortest bond (to N)", "isotope": "14N", "quadrupole_coupling_size_MHz": 5.81, "highest_NQR_line_MHz": 4.5}, "N2": {"Vzz_1e21_V_per_m2": -10.6, "asymmetry": 0.03, "Vzz_axis": "at 70° to its shortest bond (to N)", "isotope": "14N", "quadrupole_coupling_size_MHz": 5.23, "highest_NQR_line_MHz": 3.96}}}, "structure": {"cell": {"a": 6.821, "b": 7.254, "c": 7.733, "alpha": 80.79, "beta": 74.28, "gamma": 68.97}, "sites": [["C", "2i", 0.0663, 0.2784, 0.2964], ["C", "2i", 0.0931, 0.5724, 0.774], ["C", "2i", 0.1894, 0.8331, 0.835], ["C", "2i", 0.219, 0.3302, 0.3722], ["C", "2i", 0.2271, 0.6303, 0.8424], ["C", "2i", 0.3283, 0.907, 0.9058], ["H", "2i", 0.1079, 0.4187, 0.7731], ["H", "2i", 0.2969, 0.8789, 0.3709], ["H", "2i", 0.3565, 0.5254, 0.8994], ["H", "2i", 0.3544, 0.6466, 0.3985], ["H", "2i", 0.3874, 0.1357, 0.9361], ["H", "2i", 0.4482, 0.2204, 0.5034], ["O", "2i", 0.2141, 0.5022, 0.3593], ["O", "2i", 0.2842, 0.0981, 0.8875], ["O", "2i", 0.349, 0.1796, 0.4462], ["O", "2i", 0.4075, 0.7541, 0.4012], ["O", "2i", 0.4733, 0.7901, 0.9744], ["N", "2i", 0.0325, 0.9705, 0.7677], ["N", "2i", 0.094, 0.0864, 0.298]], "relaxed_in": "r²SCAN+rVV10", "starting_structure": "a measured one from the Crystallography Open Database"}, "ground_state": {"method": "r²SCAN+rVV10", "program": "dft", "energy_above_hull_meV_per_atom": 223, "magnetic_order": "none"}, "notes_on_the_results": {"notes": ["By Löwdin's projections, N1's p orbital along the axis of Vzz holds 1.59 electrons, and the two across it 1.05 each on average; N2's p orbital along the axis of Vzz holds 1.54 electrons, and the two across it 1.08 each on average. These counts move charge from anions to cations, so they compare only between sites with like neighbours, and to about 0.03 electron. In our tests such counts followed large changes of a gradient, but not always those of about 10%.", "The remaining notes are on the crystal's structure and ground state.", "Its volume ends 8% smaller than in the measured structure from which it began. The calculation leaves out thermal and zero-point expansion."]}, "run_times": {"this_property": ["r²SCAN+rVV10 single point with electric field gradients (38 atoms, 120 k-points): 16 s on 16 vCPUs (AMD EPYC).", "r²SCAN+rVV10 single point (38 atoms, 120 k-points): 14 s on 16 vCPUs (AMD EPYC).", "Together these used 8.0 vCPU-minutes."]}}